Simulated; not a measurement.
{"molecule": "ScCl3(NH3)", "what": "How amminetrichloroscandium ionises, takes up an electron and breaks into ions, in the gas", "formula": "H3Cl3NSc", "ligands": {"NH3": "ammine"}, "about": "Each species is calculated as one molecule in vacuum, in its lowest form found. Molecules are chosen to fill series, and some have never been made.", "series": ["The ions of MCl3(NH3), in the gas", "The ions of ScCl3L (L neutral), in the gas", "Ions by the loss of Cl from MCl3(NH3), in the gas", "Ions by the loss of Cl from ScCl3L (L neutral), in the gas", "Ions by the loss of NH3 from MCl3(NH3), in the gas", "Ions by the loss of L from ScCl3L (L neutral), in the gas"], "method": {"program": "PySCF 2.15.1, with density fitting. Our own code converges most of its orbitals, by direct minimisation, moves the atoms, and does some of its sums in a faster order.", "structures": "Relaxed in ωB97X-D3(BJ) and def2-TZVP (def2-SVP on C and H past 12 atoms), with core potentials beyond Kr, and with diffuse s and p functions for an anion. Differences of its forces gave the harmonic vibrations. Hirshfeld's charges and spins rest on spherical, spin-restricted Hartree–Fock atoms in their ground configurations, with fractional fillings.", "search": "A neutral's shapes, conformers and spins were searched with the learned potential OrbMol-v2, and then with DFT. Each ion was relaxed in its likely spins, first in def2-SVP, from the neutral's structure, from forms that the potential proposed and, with up to 8 atoms, from stretched and bent ones. It's the lowest form that any start reached, even if its bonds changed. Other isomers weren't searched for, and may lie lower. For ScCl3(NH3)⁻, a low form with other bonds that the search had passed over was then tried in ωB97M-V. Whatever its spin, such a further form is given only if, with the shared terms, it's over 0.05 eV below the first in ωB97M-V, and below it in another functional too.", "energies": "Differences of single points on those structures, with all electrons and scalar relativity (X2C), in x2c-TZVPPall with diffuse s, p and d functions (on H, x2c-TZVPall with a diffuse s). Each electronic state is the lowest found in ωB97X-D3(BJ), and the other methods start from it. Open shells are unrestricted, and so is a singlet where that was found to lower it. The main method is ωB97M-V, whose VV10 term is added after convergence, and B2GP-PLYP is a double hybrid. Each species has the spin that is lowest in ωB97M-V, unless all three other functionals put another lower. PBE0, and r²SCAN more so, tend to spread a hole or an extra electron too widely, which makes such ions too stable. An anion counts only if it holds its electron, in ωB97M-V and at its own structure, since the energy of one that doesn't depends on the basis.", "CCSD(T)": "On BHandHLYP's determinant of the same state, in x2c-QZVPPall with diffuse s to f functions (on H, x2c-TZVPPall with diffuse s and p). The empty orbitals are cut to the natural ones with fillings over about 10⁻⁴, and MP2 adds the rest. The valence is correlated, with the outer core of groups 1 to 12 and the filled d shell of groups 13 and 14. It isn't extrapolated to a complete basis.", "shared_terms": "Every method's value includes the same spin–orbit shift, from two-component X2C with Boettger's screening, in a split-valence basis, with 30% exact and 70% non-collinear Slater exchange, whose spin part is scaled where a transition metal's spin would otherwise change. In tests that scaling itself lowered a state by up to 0.14 eV (2% of an ionisation energy), and which states had it isn't recorded. The shift can also miss much of a degenerate level's lowering, which matters most in small radicals of heavy metals. Adiabatic values and thresholds are for 0 K, with the same unscaled zero-point energies. Vertical ones have none. An affinity is positive where the anion lies below the neutral.", "neutrals_whose_search_was_refined_in_PBE0-D3(BJ)_in_dft": ["ScCl3(NH3)", "ScCl3", "NH3"]}, "checks_against_measurements": ["On 24 measured vertical ionisation energies of transition metals' compounds (d⁰ and d¹⁰ halides and oxides, metallocenes and two carbonyls), ωB97M-V is off by a mean of 0.22 eV (2.3%), which passes the limit of 5% that was set beforehand, as do its trends. It had no case like this one, so this counts as unchecked.", "On 23 measured adiabatic ionisation energies of transition metals' compounds (small oxides, carbonyls, Cp compounds and three monofluorides), ωB97M-V is off by a mean of 0.22 eV (2.9%), which passes the limit of 5% that was set beforehand, as do its trends. It had no case like this one, so this counts as unchecked.", "On 36 measured adiabatic electron affinities of transition metals' compounds (mostly oxides and carbonyls, with only two halides), ωB97M-V is off by a mean of 0.20 eV (9.8%), which passes the limit of 12% that was set beforehand, as do its trends. It had no case like this one, so this counts as unchecked.", "On 14 measured vertical detachment energies (two thirds of them of metal halides' closed-shell anions), ωB97M-V is off by a mean of 0.13 eV (2.7%), but that is too few to judge. It gave no value for 1 more. Its mean signed error is -2.0%, and its largest is 0.22 eV. Its differences between related molecules are 17% off, and 5 of the 5 that are clearly not zero have the right sign. The other methods' mean errors are PBE0-D3(BJ) 11.1% on 14, r²SCAN-D4 15.0% on 14, B2GP-PLYP-D3(BJ) 5.4% on 14, CCSD(T) 1.2% on 14.", "On 16 measured thresholds of dissociative ionisation (of halomethanes, three hydrides and three carbonyls), ωB97M-V is off by a mean of 0.25 eV (2.1%), which passes the limit of 3% that was set beforehand, as do its trends. It had no case like this one, so this counts as unchecked.", "Vertical affinities and the other thresholds have no check of their own."], "check_of_the_search": "120 of these molecules, of up to 25 atoms, were drawn at random and calculated again from other starts, with twice the search. Of 63 main-group ones, 59 kept their ionisation energies and adiabatic affinity within 0.05 eV (about 0.5% of an ionisation energy), and in 1 a value changed by over 0.2 eV or only one search found the ion. Of 57 with a transition metal, 54 kept their ionisation energies and adiabatic affinity within 0.05 eV (about 0.5% of an ionisation energy), and in none a value changed by over 0.2 eV or only one search found the ion.", "check_in_a_second_code": "Psi4 1.11 repeated ωB97M-V's single points for 56 small molecules drawn at random, from its own first guess and with no search for the electronic state. Of 99 adiabatic ionisation energies and affinities, 88 agree within 0.02 eV (about 0.2% of an ionisation energy, or 1% of an affinity), and 9 differ by over 0.1 eV. In 8 of those Psi4's total energies are the higher, as they would be if it stopped in a higher state. The median difference is 0.3 meV. ", "ionisation": {"vertical_ionisation_energy": {"eV": {"ωB97M-V": 11.01, "PBE0-D3(BJ)": 10.48, "r²SCAN-D4": 10.21, "B2GP-PLYP-D3(BJ)": 10.84, "CCSD(T)": 11.12}, "agreement": "They agree on its sign, and span 0.91 eV (8% of ωB97M-V's).", "of_which_eV": {"spin–orbit": -0.01}}, "adiabatic_ionisation_energy": {"eV": {"ωB97M-V": 10.2, "PBE0-D3(BJ)": 10.0, "r²SCAN-D4": 9.97, "B2GP-PLYP-D3(BJ)": 10.2, "CCSD(T)": 10.33}, "agreement": "They agree on its sign, and span 0.36 eV (4% of ωB97M-V's).", "of_which_eV": {"zero-point": 0.0, "spin–orbit": 0.0}}, "the_ion's_relaxation_from_the_neutral's_structure_in_ωB97M-V_eV": -0.81, "the_orbital_that_is_emptied_in_ωB97M-V": {"percent_on": {"Cl 3p": 100}, "rms_radius_Å": 2.5, "without_that_electron_it_is_a": "doublet"}}, "attachment": {"vertical_electron_affinity": {"eV": {"ωB97M-V": 0.19, "PBE0-D3(BJ)": 0.39, "r²SCAN-D4": 0.4, "B2GP-PLYP-D3(BJ)": 0.28, "CCSD(T)": 0.33}, "agreement": "They agree on its sign, and span 0.21 eV (111% of ωB97M-V's).", "of_which_eV": {"spin–orbit": 0.0}}, "adiabatic_electron_affinity": {"eV": {"ωB97M-V": 0.74, "PBE0-D3(BJ)": 0.68, "r²SCAN-D4": 0.67, "B2GP-PLYP-D3(BJ)": 0.54, "CCSD(T)": 0.49}, "agreement": "They agree on its sign, and span 0.25 eV (34% of ωB97M-V's).", "of_which_eV": {"zero-point": 0.04, "spin–orbit": 0.0}}, "anion's_vertical_detachment_energy": {"eV": {"ωB97M-V": 1.49, "PBE0-D3(BJ)": 1.47, "r²SCAN-D4": 1.43, "B2GP-PLYP-D3(BJ)": 1.33, "CCSD(T)": 1.33}, "agreement": "They agree on its sign, and span 0.16 eV (11% of ωB97M-V's).", "of_which_eV": {"spin–orbit": 0.0}}, "the_ion's_relaxation_from_the_neutral's_structure_in_ωB97M-V_eV": -0.51, "the_extra_electron's_orbital_in_the_relaxed_anion_in_ωB97M-V": {"percent_on": {"Sc 3d": 58, "Sc 4s": 18, "beyond the free atoms' filled and partly filled shells": 20}, "rms_radius_Å": 1.7, "without_that_electron_it_is_a": "singlet"}}, "breaking": {"a_threshold_is": "The least energy that an electron has to bring, for two parts at rest in their lowest forms. An ion can appear later than that, since no barrier or rate of breaking is calculated, and attachment happens only at the molecule's resonances, which aren't calculated either. A negative threshold means that the step gives out energy. To break a bond into neutrals or an ion pair, an electron usually has to excite the molecule first, which can take several eV more than the energy given. Only the breaks that are listed were calculated, and another, such as one within a ligand or the loss of H2 or HX, may need less.", "breaks": [{"parts": [{"species": "ScCl2(NH3)", "name": "amminedichloroscandium", "spins": {"ScCl2(NH3)": "doublet"}, "notes": ["Its ions weren't calculated here."]}, {"species": "Cl", "name": "chlorine atom", "spins": {"Cl": "doublet", "Cl⁺": "triplet", "Cl⁻": "singlet"}, "in_ωB97M-V_eV": {"adiabatic ionisation energy": 12.99, "adiabatic electron affinity": 3.59}}], "thresholds": [{"bond dissociation energy at 0 K": "ScCl3(NH3) → ScCl2(NH3) + Cl", "eV": {"ωB97M-V": 5.23, "PBE0-D3(BJ)": 5.23, "r²SCAN-D4": 5.34, "B2GP-PLYP-D3(BJ)": 5.38, "CCSD(T)": 5.48}, "agreement": "They agree on its sign, and span 0.25 eV (5% of ωB97M-V's).", "of_which_eV": {"zero-point": -0.06, "spin–orbit": -0.04}}, {"dissociative ionisation": "e⁻ + ScCl3(NH3) → ScCl2(NH3) + Cl⁺ + 2 e⁻", "eV": {"ωB97M-V": 18.22, "PBE0-D3(BJ)": 18.2, "r²SCAN-D4": 18.37, "B2GP-PLYP-D3(BJ)": 18.27, "CCSD(T)": 18.38}, "agreement": "They agree on its sign, and span 0.18 eV (1% of ωB97M-V's).", "of_which_eV": {"zero-point": -0.06, "spin–orbit": -0.01}, "dissociation_energy_of_ScCl3(NH3)⁺_into_these_in_ωB97M-V_eV": 8.02}, {"dissociative attachment": "e⁻ + ScCl3(NH3) → ScCl2(NH3) + Cl⁻", "eV": {"ωB97M-V": 1.65, "PBE0-D3(BJ)": 1.71, "r²SCAN-D4": 1.77, "B2GP-PLYP-D3(BJ)": 1.87, "CCSD(T)": 1.96}, "agreement": "They agree on its sign, and span 0.31 eV (19% of ωB97M-V's).", "of_which_eV": {"zero-point": -0.06, "spin–orbit": 0.0}, "dissociation_energy_of_ScCl3(NH3)⁻_into_these_in_ωB97M-V_eV": 2.38}]}, {"parts": [{"species": "ScCl3", "name": "scandium trichloride", "spins": {"ScCl3": "singlet", "ScCl3⁺": "doublet", "ScCl3⁻": "doublet"}, "in_ωB97M-V_eV": {"adiabatic ionisation energy": 10.93, "adiabatic electron affinity": 1.92}}, {"species": "NH3", "name": "ammonia", "spins": {"NH3": "singlet", "NH3⁺": "doublet"}, "in_ωB97M-V_eV": {"adiabatic ionisation energy": 10.12}, "notes": ["No form of NH3⁻ was found that holds its electron and lies less than 1 eV above NH3, in ωB97X-D3(BJ) and without zero-point energy."]}], "thresholds": [{"bond dissociation energy at 0 K": "ScCl3(NH3) → ScCl3 + NH3", "eV": {"ωB97M-V": 1.56, "PBE0-D3(BJ)": 1.56, "r²SCAN-D4": 1.55, "B2GP-PLYP-D3(BJ)": 1.62, "CCSD(T)": 1.65}, "agreement": "They agree on its sign, and span 0.10 eV (6% of ωB97M-V's).", "of_which_eV": {"zero-point": -0.11, "spin–orbit": 0.0}}, {"dissociative ionisation": "e⁻ + ScCl3(NH3) → ScCl3⁺ + NH3 + 2 e⁻", "eV": {"ωB97M-V": 12.49, "PBE0-D3(BJ)": 12.29, "r²SCAN-D4": 12.2, "B2GP-PLYP-D3(BJ)": 12.57, "CCSD(T)": 12.71}, "agreement": "They agree on its sign, and span 0.51 eV (4% of ωB97M-V's).", "of_which_eV": {"zero-point": -0.11, "spin–orbit": 0.0}, "dissociation_energy_of_ScCl3(NH3)⁺_into_these_in_ωB97M-V_eV": 2.29}, {"dissociative ionisation": "e⁻ + ScCl3(NH3) → ScCl3 + NH3⁺ + 2 e⁻", "eV": {"ωB97M-V": 11.68, "PBE0-D3(BJ)": 11.57, "r²SCAN-D4": 11.49, "B2GP-PLYP-D3(BJ)": 11.67, "CCSD(T)": 11.79}, "agreement": "They agree on its sign, and span 0.30 eV (3% of ωB97M-V's).", "of_which_eV": {"zero-point": -0.16, "spin–orbit": 0.0}, "dissociation_energy_of_ScCl3(NH3)⁺_into_these_in_ωB97M-V_eV": 1.48}, {"dissociative attachment": "e⁻ + ScCl3(NH3) → ScCl3⁻ + NH3", "eV": {"ωB97M-V": -0.36, "PBE0-D3(BJ)": -0.3, "r²SCAN-D4": -0.28, "B2GP-PLYP-D3(BJ)": -0.16, "CCSD(T)": -0.1}, "agreement": "They agree on its sign, and span 0.26 eV (72% of ωB97M-V's).", "of_which_eV": {"zero-point": -0.13, "spin–orbit": 0.0}, "dissociation_energy_of_ScCl3(NH3)⁻_into_these_in_ωB97M-V_eV": 0.37}, {"ion pair": "e⁻ + ScCl3(NH3) → ScCl3⁻ + NH3⁺ + e⁻", "eV": {"ωB97M-V": 9.76, "PBE0-D3(BJ)": 9.72, "r²SCAN-D4": 9.65, "B2GP-PLYP-D3(BJ)": 9.89, "CCSD(T)": 10.04}, "agreement": "They agree on its sign, and span 0.39 eV (4% of ωB97M-V's).", "of_which_eV": {"zero-point": -0.18, "spin–orbit": 0.0}}]}], "notes": ["Some or all of the channels that give an ion of ScCl2(NH3) are missing here, and they may need much less than those given."]}, "structures": [{"species": "ScCl3(NH3)", "spin": "singlet", "in_ωB97X-D3(BJ)": {"parts": [{"part": "Sc", "count": 1, "Hirshfeld_charge_e": 0.51}, {"part": "Cl", "count": 3, "distances_Å": {"Sc–Cl": 2.297}, "Hirshfeld_charge_e": -0.27}, {"part": "NH3", "count": 1, "distances_Å": {"Sc–N": 2.256}, "Hirshfeld_charge_e": 0.31}], "angles_degrees": {"Cl–Sc–Cl": [118], "Cl–Sc–N": [97, 98]}, "zero_point_energy_eV": 1.152, "harmonic_wavenumbers_cm⁻¹": "50 82 87 98 101 109 348 406 447 448 585 586 1232 1658 1658 3490 3601 3602", "atoms_Å": "Sc 0.000 0.000 0.000; Cl 1.870 -0.904 -0.981; Cl 0.254 1.884 1.289; Cl -1.784 -1.383 0.429; N -0.850 1.004 -1.833; H -1.856 0.869 -1.882; H -0.439 0.623 -2.680; H -0.667 2.004 -1.817"}}, {"species": "ScCl3(NH3)⁺", "spin": "doublet", "⟨S²⟩_in_ωB97M-V": 0.76, "starts_relaxed": {"by the learned potential": 20, "by DFT": 9}, "in_ωB97X-D3(BJ)": {"parts": [{"part": "Sc", "count": 1, "Hirshfeld_charge_e": 0.69, "Hirshfeld_spin": 0.0}, {"part": "Cl", "count": 2, "distances_Å": {"Sc–Cl": 2.372}, "Hirshfeld_charge_e": 0.04, "Hirshfeld_spin": 0.5}, {"part": "Cl", "count": 1, "distances_Å": {"Sc–Cl": 2.221}, "Hirshfeld_charge_e": -0.15, "Hirshfeld_spin": 0.0}, {"part": "NH3", "count": 1, "distances_Å": {"Sc–N": 2.244}, "Hirshfeld_charge_e": 0.39, "Hirshfeld_spin": 0.0}], "angles_degrees": {"Cl–Sc–Cl": [68, 128], "Cl–Sc–N": [107, 110]}, "zero_point_energy_eV": 1.149, "harmonic_wavenumbers_cm⁻¹": "38 50 61 64 82 214 297 356 439 507 606 634 1342 1652 1656 3450 3535 3542", "atoms_Å": "Sc 0.000 0.000 0.000; Cl 2.357 -0.226 0.136; Cl 0.973 1.546 1.509; Cl -1.555 -1.529 0.421; N -0.577 1.033 -1.907; H -1.347 1.691 -1.782; H -0.897 0.374 -2.619; H 0.183 1.567 -2.331"}}, {"species": "ScCl3(NH3)⁻", "spin": "doublet", "⟨S²⟩_in_ωB97M-V": 0.75, "starts_relaxed": {"by the learned potential": 20, "by DFT": 9}, "in_ωB97X-D3(BJ)": {"parts": [{"part": "Sc", "count": 1, "Hirshfeld_charge_e": 0.13, "Hirshfeld_spin": 0.89}, {"part": "Cl", "count": 2, "distances_Å": {"Sc–Cl": 2.465}, "Hirshfeld_charge_e": -0.43, "Hirshfeld_spin": 0.02}, {"part": "Cl", "count": 1, "distances_Å": {"Sc–Cl": 2.415}, "Hirshfeld_charge_e": -0.42, "Hirshfeld_spin": 0.02}, {"part": "NH3", "count": 1, "distances_Å": {"Sc–N": 2.377}, "Hirshfeld_charge_e": 0.15, "Hirshfeld_spin": 0.05}], "angles_degrees": {"Cl–Sc–Cl": [110, 133], "Cl–Sc–N": [80, 146]}, "zero_point_energy_eV": 1.112, "harmonic_wavenumbers_cm⁻¹": "53 68 80 86 124 133 254 277 336 365 475 523 1100 1635 1647 3502 3623 3659", "atoms_Å": "Sc 0.000 0.000 0.000; Cl 1.962 -0.903 -1.189; Cl -0.423 2.140 1.144; Cl -1.211 -1.776 1.102; N 0.080 1.480 -1.858; H -0.702 2.121 -1.895; H 0.191 0.991 -2.736; H 0.924 2.016 -1.680"}}], "run_times": ["ωB97X-D3(BJ) relaxations of a neutral species, with its vibrations, and its single points in four functionals and with spin–orbit coupling, and its ions at that structure, its Hartree–Fock orbitals and its dipole in small fields, in PySCF, 4 runs (1 to 8 atoms): 20 to 816 s each on 4 vCPUs (AMD EPYC, Intel Xeon).", "CCSD(T) in a quadruple-zeta basis, in PySCF, 7 runs (7 to 8 atoms): 211 to 3,609 s each on 16 vCPUs (AMD EPYC, Intel Xeon).", "search over the ions' shapes, conformers and spins, with the learned potential OrbMol-v2, 3 runs (4 to 8 atoms): 15 to 49 s each on 4 vCPUs (AMD EPYC).", "ωB97X-D3(BJ) relaxations of a cation, with its vibrations, and its single points in four functionals and with spin–orbit coupling, in PySCF, 4 runs (1 to 8 atoms): 14 to 2,470 s each on 4 vCPUs (AMD EPYC).", "ωB97X-D3(BJ) relaxations of an anion, with its vibrations, and its single points in four functionals and with spin–orbit coupling, in PySCF, 3 runs (1 to 8 atoms): 13 to 2,249 s each on 4 vCPUs (AMD EPYC).", "ωB97X-D3(BJ) relaxations of an anion, with a single point in ωB97M-V, in PySCF (8 atoms): 113 s on 4 vCPUs (AMD EPYC).", "search over shapes, conformers and spins, with the learned potential OrbMol-v2 (7 atoms): 33 s on 4 vCPUs (AMD EPYC).", "ωB97X-D3(BJ) relaxations of a neutral species, with its vibrations, and its single points in four functionals and with spin–orbit coupling, in PySCF (7 atoms): 654 s on 4 vCPUs (AMD EPYC).", "CCSD(T) in a quadruple-zeta basis, in PySCF, 5 runs (1 to 4 atoms): 6 to 10 s each on 4 vCPUs (AMD EPYC).", "CCSD(T) in a quadruple-zeta basis, in PySCF, 6 runs (4 atoms): 99 to 1,085 s each on 8 vCPUs (AMD EPYC).", "ωB97X-D3(BJ) relaxations of an anion, in PySCF (4 atoms): 21 s on 4 vCPUs (AMD EPYC)."]}